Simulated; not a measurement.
{"property": "capture of carriers at a defect's level", "host": "Hf₀.₅Zr₀.₅O₂ in hafnia's polar orthorhombic form, with Hf and Zr in alternate (001) planes", "formula": "HfZrO4", "space_group": "Pc", "defect": "Sc on a site of Hf next to Ta on a site of Hf", "symbol": "Sc_Hf–Ta_Hf", "level": "(+1/0)", "series": ["Capture at the levels of Sc_Hf–Ta_Hf in Hf₀.₅Zr₀.₅O₂ in hafnia's polar orthorhombic form, with Hf and Zr in alternate (001) planes", "Capture at the (+1/0) level of Sc_Hf in Hf₀.₅Zr₀.₅O₂ in hafnia's polar orthorhombic form, with Hf and Zr in alternate (001) planes, alone and with a neighbouring defect", "Capture at the (+1/0) level of Ta_Hf in Hf₀.₅Zr₀.₅O₂ in hafnia's polar orthorhombic form, with Hf and Zr in alternate (001) planes, alone and with a neighbouring defect"], "method": "Every value is calculated by DFT, and not measured, in our plane-wave PAW DFT code. Each is under its method's name: the screened hybrid HSE06; DD-r²SCAN, which is r²SCAN with a share of 1/ε∞ = 0.205 of unscreened exact exchange; the middle-range hybrid HISS; or plain r²SCAN, whose gap is too narrow. The cell has 144 sites, on r²SCAN's lattice, with one mean-value k-point and smooth cutoffs centred on 510 eV (HSE06 and HISS) and 540 eV (DD-r²SCAN and r²SCAN). Each charge's start came from a search of many sites, shapes and spins in r²SCAN and HSE06, on an earlier build. HSE06 relaxed those starts. To find two states that a downhill path joins, one charge's structure is then given the other charge and relaxed. Each method relaxed both states at those spins, and followed each along the line through the minima, with closed shells kept unpolarised. Lower electronic states were searched for at both minima's structures, and not at the other points. The points take a looser SCF tolerance than the default, which moved a test's energy by under 0.2 meV. Where the carrier leaves its orbital on the defect, the difference of the two curves is extended as a straight line. Levels have Kumagai and Oba's correction (Phys. Rev. B 89, 195205), and count from that method's own band edges. The ions beyond the cell are added, as a second vibration that a point charge displaces, to the relaxation energies, Huang–Rhys factors, light, barriers and cross-sections. Cross-sections follow Alkauskas, Yan and Van de Walle (Phys. Rev. B 90, 075202), on each method's anharmonic curves. All take HSE06's electron–phonon coupling with the bands within 26 meV of the edge, uncorrected for the cell's charge, and a point charge's Sommerfeld factor at HSE06's harmonic mean mass. That analysis is by our own code. There is no spin–orbit coupling, dispersion term, vibrational entropy or narrowing of the gap by vibrations.", "lab_check": {"result": "This kind missed most of the marks that were set before it was compared with measurements. Only its levels passed. The figures are HSE06's, mostly for Si, Ge and GaN, and no gate oxide or silicon nitride was checked.", "levels": "Passed in HSE06 and DD-r²SCAN, and missed in the other two. 55 of 57 were found, and missed by 0.13 eV on average (10% of the gap), and by up to 0.67. DD-r²SCAN's missed by 0.13, HISS's by 0.18 and r²SCAN's by 0.28. Differences within a host missed by 0.14 eV, which is 90% of their mean size, though those over 0.2 eV had the right sign in 93% of pairs. The only three in oxides (Ga₂O₃ and ZnO) were all about 0.4 eV too shallow (34 to 71% of their depth). HSE06's gaps of GaN and AlN are 8% too narrow, and the other hybrids' 5 to 16% too wide. Oxides' gaps may be further off.", "relaxation_energies": "Missed. 20 were too large by 0.17 eV on average (53% of the measured mean), as an offset and not a factor, and the other hybrids' were larger still. In GaN about 0.07 eV of that comes from how the measured ones are defined. Changes within a host were good to 28%, and those over 0.1 eV had the right sign in 96% of pairs. Ten phonon energies were 37% too low, largely as they leave out the ions beyond the cell.", "light": "Missed. All 16 energies were too low, by 0.45 eV on average (17%; DD-r²SCAN's missed by 12% and HISS's by 11%) and by up to 1.3 in ZnO, though changes over 0.2 eV within a host all had the right sign. Ten widths in GaN were within 11% on average, but their order was unreliable.", "cross_sections": "Missed badly. 30 of 44 got a value. The 16 that release under three times their relaxation energy were off by a median factor of 10, and by up to 10⁵. The other 14 were off by a median factor of about 6,000, and by up to 10¹⁰ or more, nearly all too low, as were all 7 at attractive centres.", "barriers": "Missed. The cross-sections' own had a value for only 11, which missed by 0.02 eV on average, or as much as their size. Of the 16 classical barriers on the curves, 8 were under 0.1 eV, and the rest were 0.12 to 2.3 eV. So a high barrier or a small cross-section here doesn't show that the real capture is slow."}, "known_error": "A random sample, of 69 levels of 25 defects, was repeated in HSE06 in a cell about twice as large, at one k-point. In gaps over 2 eV the levels moved by 0.3% of the gap on average, the relaxation energies by 1.5% of their mean and the barriers by 5% of theirs. In narrower gaps those were 1.3%, 7% and 27%, the last mostly in a few cases. Cross-sections typically moved under twofold, but at worst by over 10⁵ (in Ge). By the later, fuller set of those repeats, about one in nine distances between the minima, and one in seven Huang–Rhys factors, moved by 10% or more. Searching 26 crossings in all coordinates changed their barriers by about 20% of their mean, and lowered 5 by over 0.1 eV. In a small cell, VASP's HSE06 repeated 172 sums of the two relaxation energies to 0.3% of their mean in the wider gaps, and to 0.5% in the narrower. In one more it ended in another electronic state, and was 55% higher. A barrier that rests on an extended curve is rough. Searching 61 defects again, with three times the random moves, found a lower state at 7 of their 183 stable charges (4%).", "definitions": "Q is the mass-weighted distance along the straight line from the higher charge's minimum (x = 0) to the lower's (x = 1). A charge's relaxation energy is its energy at the other's structure above its own minimum. Its phonon energy is from the cell's curvature along Q about that minimum, and its Huang–Rhys factor counts the phonons in its relaxation. A barrier on the curves is the least classical energy at which the two states meet, with the carrier at its band's edge. Tunnelling or a crossing off the line can make a real activation energy far lower, and a repulsive centre's field adds to it. Marcus's is (released − λ)²/4λ, for the mean relaxation energy λ, where the two are within twofold. A capture is inverted if it releases more than the final charge's relaxation energy. Light's energies are vertical ones, between the level and that band's edge. They're given where they lie in the gap and both charges keep the carrier on the defect, and don't show that it glows. A width is at half height, for a Gaussian. It takes one vibration along the line for all those in the cell, and so is narrower than they would give wherever soft and stiff ones both take part. A cross-section is for direct capture by many phonons alone, into one final structure, and is the coefficient over √(3kT/m), with the density-of-states mass. It leaves out capture through excited or hydrogen-like states, other vibrations, Auger capture and light, so a real one can be far larger. The carrier is taken to be in its band, though many oxides trap holes by themselves. A host's atom between the sites, with an empty site beside it, has sometimes just swung aside by about 1 Å, with its bonds whole. A small v is a vacancy.", "notes_with_values_in_HSE06_unless_they_name_another_method": ["In this host HSE06 traps a hole with no defect, about 0.35 eV from its band's edge. So a defect binds one only by as much as its level is deeper than that.", "Some of these results are doubtful; see the notes after them."], "band_gap_eV": {"HSE06": 5.62, "DD-r²SCAN": 6.33, "HISS": 6.49, "r²SCAN": 4.47}, "level_above_valence_band_eV": {"HSE06": 0.59, "DD-r²SCAN": 1.0, "HISS": 1.12, "r²SCAN": -0.03}, "distance_between_the_minima_u½Å": {"HSE06": 2.76, "DD-r²SCAN": 2.84, "HISS": 2.94, "r²SCAN": 2.06}, "longest_move_of_an_atom_Å": {"HSE06": 0.16, "DD-r²SCAN": 0.17, "HISS": 0.17, "r²SCAN": 0.12}, "part_of_each_relaxation_energy_from_ions_beyond_the_cell_eV": 0.29, "states": [{"charge": 1, "net_spin_μB": 1, "structure_in_HSE06": "One Sc lies on a 7-fold site of Hf, with 7 O at 2.11 to 2.42 Å. One Ta lies on a 7-fold site of Hf, with 7 O at 1.92 to 2.23 Å. Those two atoms are 3.51 Å apart.", "relaxation_is_a_rough_one_from_an_extended_curve_in": "HSE06, DD-r²SCAN and r²SCAN", "relaxation_energy_eV": {"HSE06": 1.03, "DD-r²SCAN": 1.18, "HISS": 1.35, "r²SCAN": 0.75}, "phonon_energy_meV": {"HSE06": 31, "DD-r²SCAN": 32, "HISS": 33, "r²SCAN": 26}, "Huang_Rhys_factor": {"HSE06": 28.0, "DD-r²SCAN": 32.0, "HISS": 36.0, "r²SCAN": 21.0}}, {"charge": 0, "net_spin_μB": 0, "structure_in_HSE06": "One Sc lies on a 7-fold site of Hf, with 7 O at 2.06 to 2.46 Å. One Ta lies on a 7-fold site of Hf, with 7 O at 1.93 to 2.22 Å. Those two atoms are 3.57 Å apart.", "relaxation_energy_eV": {"HSE06": 1.29, "DD-r²SCAN": 1.35, "HISS": 1.45, "r²SCAN": 0.91}, "phonon_energy_meV": {"HSE06": 35, "DD-r²SCAN": 35, "HISS": 35, "r²SCAN": 36}, "Huang_Rhys_factor": {"HSE06": 32.0, "DD-r²SCAN": 34.0, "HISS": 37.0, "r²SCAN": 21.0}}], "electron_capture": {"reaction": "Sc_Hf–Ta_Hf(+1) + e⁻ → Sc_Hf–Ta_Hf(0)", "centre": "attractive", "energy_released_eV": {"HSE06": 5.03, "DD-r²SCAN": 5.33, "HISS": 5.38, "r²SCAN": 4.49}, "barrier_on_the_curves_eV": {"HSE06": "over 2.5", "DD-r²SCAN": "over 2.5", "HISS": "over 2.5", "r²SCAN": "over 2.5"}, "Marcus's_barrier_eV": {"HSE06": "over 2.5", "DD-r²SCAN": "over 2.5", "HISS": "over 2.5", "r²SCAN": "over 2.5"}, "emitted_light_eV": {"HSE06": 3.74, "DD-r²SCAN": 3.98, "HISS": 3.93, "r²SCAN": 3.59}, "its_width_at_0_K_eV": {"HSE06": 0.56, "DD-r²SCAN": 0.57, "HISS": 0.58, "r²SCAN": 0.53}, "doubts_on_the_cross_section": "In HSE06 the capture releases over three times its relaxation energy, where one vibration gives far too little, and other routes usually take over. An attractive centre often captures much faster through its hydrogen-like states.", "direct_multiphonon_cross_section_at_300_K_cm²": {"HSE06": "under 1e-24", "DD-r²SCAN": "under 1e-24", "HISS": "under 1e-24", "r²SCAN": "under 1e-24"}, "in_HSE06": {"coupling_eV_per_u½Å": 0.015, "coupling_taken_at": "Sc_Hf–Ta_Hf(+1)", "Sommerfeld_factor_at_300_K": 9.2}}, "hole_capture": {"reaction": "Sc_Hf–Ta_Hf(0) + h⁺ → Sc_Hf–Ta_Hf(+1)", "centre": "neutral", "energy_released_eV": {"HSE06": 0.59, "DD-r²SCAN": 1.0, "HISS": 1.12, "r²SCAN": -0.03}, "barrier_rests_on_an_extended_curve_in": "HSE06, DD-r²SCAN and r²SCAN", "barrier_on_the_curves_eV": {"HSE06": 0.06, "DD-r²SCAN": 0.01, "HISS": 0.01}, "Marcus's_barrier_eV": {"HSE06": 0.07, "DD-r²SCAN": 0.01, "HISS": 0.01, "r²SCAN": 0.22}, "absorbed_light_that_frees_the_carrier_eV": {"HSE06": 1.88, "DD-r²SCAN": 2.35, "HISS": 2.56, "r²SCAN": 0.88}, "doubts_on_the_cross_section": "A value over 1.7e-14 cm² passes what s-wave scattering allows at 300 K, so it only shows that the capture is very fast.", "direct_multiphonon_cross_section_at_300_K_cm²": {"HSE06": 7e-15, "DD-r²SCAN": 4.1e-14, "HISS": 3.6e-14, "r²SCAN": 9.3e-18}, "its_range_among_the_hybrids_in_decades": 0.8, "in_HSE06": {"coupling_eV_per_u½Å": 0.047, "coupling_taken_at": "Sc_Hf–Ta_Hf(+1)", "Sommerfeld_factor_at_300_K": 1.0, "coefficient_at_300_K_cm³_per_s": 5.2e-08, "cross_section_cm²": {"150 K": 6.2e-15, "450 K": 7.6e-15}, "its_activation_energy_near_300_K_eV": 0.01}}, "agreement_between_methods": {"the_level_lies": {"in the gap's lower half": "HSE06, DD-r²SCAN and HISS", "outside the gap": "r²SCAN"}, "the_lower_barrier_on_the_curves_is": {"the hole's": "HSE06, DD-r²SCAN, HISS and r²SCAN"}, "the_electron's_capture_is": {"inverted": "HSE06, DD-r²SCAN, HISS and r²SCAN"}, "the_hole's_capture_is": {"not inverted": "HSE06, DD-r²SCAN, HISS and r²SCAN"}, "range_of_λ_among_the_hybrids_as_percent_of_its_mean": 19}, "atoms_in_HSE06": {"orbital_that_takes_the_carrier": "By Löwdin's projections at x = 0.5 and one k-point, which can make like atoms differ, it has 62% on O11 (mostly p), 10% on O13 (mostly p) and 7% on O10 (mostly p), and 5% on the half of the atoms that is furthest from the defect.", "bonds_and_near_distances_that_change_most_Å_from_+1_to_0": ["Zr1–O11 2.274 → 2.097", "Hf2–O11 2.257 → 2.110", "Zr1–O15 2.208 → 2.331", "O8–Sc1 2.125 → 2.241", "O11–Sc1 2.155 → 2.057", "Hf1–O13 2.223 → 2.127"], "columns": "atom | place at x = 0, in Å from the defect's middle | move to x = 1, in Å | moments at x = 0 and 1, in μB | Bader charges likewise", "nearest_atoms": ["Sc1 | 1.35 -1.12 0.04 | -0.06 -0.15 -0.04 | 0.00 0.00 | 2.18 2.19", "Ta1 | -1.35 1.12 -0.04 | -0.01 -0.01 0.00 | 0.00 0.00 | 3.12 3.11", "O1 | -2.23 2.69 -0.71 | 0.00 0.01 0.00 | 0.00 0.00 | -1.32 -1.33", "O2 | -0.41 -0.14 -1.29 | -0.03 0.02 -0.01 | 0.01 0.00 | -1.33 -1.33", "O3 | -2.68 0.17 1.18 | -0.02 0.01 0.01 | 0.00 0.00 | -1.36 -1.36", "O4 | -0.88 2.13 1.67 | 0.00 -0.01 0.00 | 0.00 0.00 | -1.34 -1.34", "O5 | 0.33 2.11 -0.70 | -0.01 0.01 0.00 | 0.00 0.00 | -1.35 -1.35", "O6 | -0.13 -0.17 1.21 | -0.02 -0.02 -0.02 | 0.00 0.00 | -1.36 -1.37", "O7 | 2.33 0.18 -1.31 | -0.03 -0.04 0.00 | 0.00 0.00 | -1.39 -1.39", "O8 | 2.54 0.16 1.26 | -0.01 -0.03 -0.01 | 0.00 0.00 | -1.38 -1.38", "O9 | 1.80 -2.23 1.81 | 0.00 -0.02 0.01 | 0.01 0.00 | -1.36 -1.36", "O10 | 2.95 -2.27 -0.79 | 0.06 -0.01 -0.01 | 0.05 0.00 | -1.35 -1.37", "O11 | 0.33 -2.82 -0.80 | 0.00 -0.07 -0.01 | 0.76 0.00 | -0.87 -1.38", "O12 | -2.94 0.15 -1.28 | -0.02 0.02 0.01 | 0.00 0.00 | -1.37 -1.37", "Hf1 | -4.00 -1.22 -0.03 | -0.02 -0.01 -0.01 | 0.00 0.00 | 2.78 2.78", "O13 | -2.17 -2.25 -0.77 | -0.11 0.02 0.01 | 0.09 0.00 | -1.33 -1.38", "Zr1 | 0.95 -3.96 -2.67 | -0.03 0.06 0.12 | 0.00 0.00 | 2.73 2.74", "Hf2 | -1.43 -3.99 0.00 | 0.07 0.08 -0.04 | 0.00 0.00 | 2.78 2.78", "O14 | 5.62 -2.91 -0.77 | 0.02 -0.01 0.00 | 0.00 0.00 | -1.38 -1.38", "O15 | 2.52 -4.93 -3.88 | 0.02 -0.01 0.01 | 0.00 0.00 | -1.39 -1.39"]}, "curves_in_HSE06": {"columns": "x | Q in u½Å | the cell's energy in eV above its own minimum, of Sc_Hf–Ta_Hf(+1) | of Sc_Hf–Ta_Hf(0). Brackets mark a point that the curve leaves out, as one charge's electrons are changing their state there or before it, and a dash one that wasn't obtained.", "points": ["-1.71 | -4.73 | 2.602 | 6.674", "-1.26 | -3.47 | 1.401 | 4.730", "-0.83 | -2.28 | 0.602 | 3.166", "-0.41 | -1.12 | 0.146 | 1.930", "0.00 | 0.00 | 0.000 | 1.002", "0.25 | 0.69 | 0.053 | 0.575", "0.50 | 1.38 | 0.205 | 0.261", "0.75 | 2.07 | 0.433 | 0.067", "1.00 | 2.76 | (0.650) | 0.000", "1.36 | 3.76 | (0.820) | 0.150", "1.72 | 4.75 | – | 0.615", "2.07 | 5.72 | – | 1.417", "2.43 | 6.70 | – | 2.621"]}, "host_crystal": {"primitive_cell_Å": ["0.0000 5.0511 0.0000", "-0.0077 0.0000 5.0781", "5.2654 0.0000 -0.0080"], "supercell_matrix": [[-2, 1, -1], [1, -2, -1], [-1, -2, 1]], "nearest_image_Å": 12.5, "means_over_directions_in_r²SCAN": {"optical_permittivity": 4.88, "static_permittivity": 23.6, "mean_longitudinal_optical_phonon_meV": 83}, "masses_of_one_band_and_valley_in_HSE06": {"electron": {"density_of_states": 1.8, "harmonic_mean": 1.8}, "hole": {"density_of_states": 2.5, "harmonic_mean": 1.7}}}, "notes_on_the_results": {"notes_with_values_in_HSE06_unless_they_name_another_method": ["In r²SCAN the level lies outside the gap, so one of the two charges would give up its carrier to a band.", "With no defect, this host traps two holes in HSE06 as an O–O bond, and this level is little deeper than that, if at all. "]}, "run_times": ["HSE06 relaxation and search for lower electronic states in our DFT code, 3 runs (144 atoms): 28 to 43 s each on one H100.", "HSE06 in our DFT code: both charges' relaxations, the points of both curves, and the searches for lower electronic states (144 atoms): 231 s on one H100.", "HSE06 relaxation of the perfect supercell, and band edges in the primitive cell, in our DFT code (144 atoms): 24 s on one H200.", "HSE06 electron–phonon couplings with the band edges in our DFT code (144 atoms): 175 s on one H100.", "DD-r²SCAN in our DFT code: both charges' relaxations, the points of both curves, and the searches for lower electronic states (144 atoms): 263 s on one H100.", "DD-r²SCAN relaxation of the perfect supercell, and band edges in the primitive cell, in our DFT code (144 atoms): 24 s on one H200.", "HISS in our DFT code: both charges' relaxations, the points of both curves, and the searches for lower electronic states (144 atoms): 313 s on one H100.", "HISS relaxation of the perfect supercell, and band edges in the primitive cell, in our DFT code (144 atoms): 34 s on one H200.", "r²SCAN in our DFT code: both charges' relaxations, the points of both curves, and the searches for lower electronic states (144 atoms): 1,106 s on 32 vCPUs (AMD EPYC 9755).", "r²SCAN relaxation of the perfect supercell, and band edges in the primitive cell, in our DFT code (144 atoms): 17 s on 32 vCPUs (AMD EPYC)."]}